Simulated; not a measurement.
{"formula": "Sr2SmSbO6", "space_group": "P2_1/c", "property": "point defect", "of": {"defect": "F on O's site", "site": ["O", "4e", 0.1845, 0.0268, 0.2691]}, "method": {"name": "r²SCAN supercell at one k-point, searched from several starting structures in PBEsol, corrected for its size, and set against HSE06's band edges", "program": "VASP 6.6.1, with our DFT code for the band edges and the permittivity, and pydefect 0.10.1 for the correction"}, "notes": ["The competing phases have Sm only as trivalent, so a real phase with another valence could raise the defect's least cost.", "The remaining notes are on the crystal's structure and ground state.", "Sm is calculated as trivalent, with its 4f electrons held in the core, so their moment and levels are left out. Its PAW file is pslibrary's, regenerated with an added f projector that was set by agreement with VASP.", "Sm's empty 4f level may really lie below the conduction band, and narrow the gap.", "The gap in r²SCAN is usually too narrow, unless a real 4f level lies inside it.", "The ground state's values with spin–orbit coupling are our DFT code's without it, plus the changes that VASP finds in r²SCAN, since our DFT code can't add it with our PAW files that hold 4f electrons in the core."], "caution": "Some of these results are doubtful; see the notes after them.", "values": {"host_band_gap_eV": 5.63, "stable_charges": [1, -1], "transition_levels": [{"charges": "+1/-1", "above_valence_band_eV": 4.17, "below_conduction_band_eV": 1.46}], "formation_energy_with_fermi_level_at_valence_band_top_eV": {"+1": -2.18, "0": 2.3, "-1": 6.17}, "formation_energy_with_fermi_level_in_mid_gap_eV": 0.64, "growth_for_these_energies": {"favours_the_defect": "most", "chemical_potentials_from_elements_at_0_K_eV": {"F": -4.6, "O": -2.78}, "in_equilibrium_with": ["elemental Sb", "solid Sm₃SbO₇ from the Materials Project", "solid SrF₂ from the Materials Project", "solid Sm₂O₃ from the Materials Project"]}, "capture_of_a_carrier": {"charge_before": -1, "captures": "hole", "zero_phonon_line_eV": 3.87, "relaxation_energy_eV": 1.4, "mean_phonon_energy_meV": 58, "huang_rhys_factor": 24.3, "classical_barrier_to_nonradiative_capture_eV": 1.09, "emission_peak_if_radiative_eV": 2.47, "emission_width_at_300_K_eV": 0.75}}, "structure": {"cell": {"a": 5.859, "b": 5.948, "c": 10.159, "beta": 124.89}, "sites": [["Sr", "4e", 0.2602, 0.0388, 0.7503], ["Sm", "2a", 0, 0, 0], ["Sb", "2d", 0.5, 0, 0.5], ["O", "4e", 0.1845, 0.0268, 0.2691], ["O", "4e", 0.2714, 0.6933, 0.0429], ["O", "4e", 0.3582, 0.2276, 0.0473]], "relaxed_in": "r²SCAN", "starting_structure": "a calculated one from the Materials Project"}, "ground_state": {"method": "r²SCAN", "program": "our DFT code", "energy_above_hull_meV_per_atom": 0, "magnetic_order_without_4f_moments": "none"}, "notes_on_the_results": {"notes": ["Charges from +1 to −1 were calculated, in a supercell of 80 atoms whose images lie 11.7 Å apart. There, at one mean-value k-point, away from Γ, VASP relaxed 14 defect structures with PBEsol, and then, with r²SCAN, the best at each charge that the defect held. A relaxation stops, often at its first step in the second functional, once it is predicted to gain under 4 meV more in the first or 8 meV in the second, and that gain is counted. One that runs out of steps may have up to 50 meV left. The size correction (after Kumagai and Oba) uses a static permittivity of 15.8 to 18.6 by axis. Of three sites it is on the one that is lowest at a charge of +1, by 0.02 and 0.07 eV in PBEsol. Its other charges were started only there, and on another site its levels may differ.", "Aligned by the mean electrostatic potential, HSE06's valence-band top lies 0.80 eV below r²SCAN's, and its conduction-band bottom 0.21 eV above r²SCAN's, whose gap is 4.61 eV with the supercell's settings. These values leave out spin–orbit coupling, which hardly changes the ground state's gap. The 4f electrons of Sm are held in the core, so any band edge, level or trapping that they would bring is left out. Unless it is said below, a deep level stays put while those edges move, so its depth changes by that edge's shift.", "The level (+1/−1) takes more than one electron at once (negative U), and there the charge 0 lies 0.30 eV higher.", "At a charge of +1, it has 1 Sb at 2.21 Å, 1 Sm at 2.39 Å and 2 Sr at 2.52 to 2.71 Å, where O had 1 Sb at 2.00 Å, 1 Sm at 2.30 Å and 2 Sr at 2.53 to 2.65 Å. At a charge of −1, it has 1 Sm at 2.25 Å, 2 Sr at 2.32 to 2.46 Å and 1 O at 2.61 Å, where O had 1 Sb at 2.00 Å, 1 Sm at 2.30 Å and 2 Sr at 2.53 to 2.65 Å (of which 1 Sb is now 2.75 Å away), and lies 1.0 Å off the site.", "At a charge of −1 the defect can capture a hole from the valence-band top, which frees 3.87 eV. The atoms then move, by 4.6 amu^½ Å in mass-weighted distance, and give 1.40 eV to phonons, so the emission peaks at 2.47 eV. Of that relaxation, 0.36 eV is the correction for the cell's size, mostly for the ions' polarisation beyond it. The motion and its forces are only those within the cell. By the forces that set off that motion, the phonons' mean energy is 58 meV, and so the Huang–Rhys factor is 24. That makes the band 0.67 eV wide at half its height in the cold, and 0.75 eV at 300 K. The two states' parabolas cross 1.1 eV up, which is the classical barrier to capture without light. Any error in HSE06's gap passes into these energies. This capture is at the level (0/−1), 3.87 eV above the valence-band top and 1.76 eV below the conduction-band bottom. That isn't among the levels above, since the state at a charge of 0 misses being stable by 0.30 eV where it comes nearest. In that state, with one unpaired electron and 60% of the atoms' spin on one Sb and two O, it has 1 Sm at 2.27 Å, 2 Sr at 2.39 to 2.55 Å and 1 Sb at 2.53 Å, where O had 1 Sb at 2.00 Å, 1 Sm at 2.30 Å and 2 Sr at 2.53 to 2.65 Å, and lies 0.5 Å off the site. Stiff modes rule the phonons' mean energy, so the Huang–Rhys factor is a lower bound. The hole is taken from its band's edge, though by this method it first traps itself in this crystal, by 0.67 eV, which would lower the zero-phonon line by as much. In our tests in GaN, this method's emission peaks were 0.15 to 0.9 eV too low.", "F₂ and O₂ are taken as no richer than at 1000 K and 1 bar, and all else is at 0 K. With the Fermi level less than 2.18 eV above the valence-band top its energy is below zero, so it would form until it had pushed the Fermi level back.", "Only the nearest neighbours are listed, so longer bonds may be left out. HSE06 often makes so wide a gap too narrow, by a few tenths of an eV or, in the widest, by over 2 eV, so levels may lie further from one edge or both than is given, and one just inside the true gap may be missed. The edges' error also passes into the formation energies of charged states, and of those with a shallow or localised carrier.", "The remaining notes are on the crystal's structure and ground state.", "Learned potentials relaxed some other structures of this formula and put them higher, and DFT didn't calculate them, so one may still be lower."], "on_the_method": {"known_error": "Twenty donors' levels were 0.15 eV from measured ones on average, but the seven deeper than 0.1 eV were 0.4 off and the worst 1.4; formation energies were 0.5 eV off for Schottky and Frenkel pairs, nearly all in halides, and a like calculation of neutral oxygen vacancies was 0.8 eV off."}}, "run_times": {"this_property": ["Our DFT code, r²SCAN single point (20 atoms, 36 k-points): 9 s on 4 vCPUs (Intel Xeon).", "Our DFT code, HSE06 single point with band energies (20 atoms, 24 k-points, bands at 3 k-points): 2.2 min on 16 vCPUs (Intel Xeon).", "Our DFT code, r²SCAN single point with band energies (20 atoms, 64 k-points, bands at 4 k-points): 31 s on 4 vCPUs (Intel Xeon).", "Our DFT code, r²SCAN DFPT Γ-point phonons, permittivity and Born charges with their ground state (20 atoms, 36 k-points, 144-point k-mesh for the field's response in a reduced basis): 7.5 min on 16 vCPUs (AMD EPYC).", "pydefect, finite-size charge corrections, 14 runs: 1 to 3 s each on 4 vCPUs (AMD EPYC), summing to 28 s.", "Its runs, timed or not, include those on the perfect crystal, and any on an element, but not those behind its hull of competing phases."]}}